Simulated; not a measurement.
{"formula": "Ga8As7P", "space_group": "F-43m", "property": "dielectric response", "method": {"name": "r²SCAN perturbation theory, at 0 K", "program": "dft", "known_error": "In our tests against measurements, in r²SCAN, electronic permittivities of main-group and closed-shell compounds were typically 4% too high (65 crystals), and static ones under 20 were 4% off (85, mostly measured at room temperature)."}, "notes": ["In our tests on crystals that have gaps under 1.5 eV and no Pb or Bi, the electronic permittivity was up to 40% off.", "The indices and the reflectance, at normal incidence, hold well below the gap and above the vibrations, and the polarisability is by Clausius and Mossotti's relation.", "Tensors have x along a and y in the plane of a and b, and a Born tensor is that of the atom at its site's listed position, with a row for each direction of the field. An element's sites are numbered in the structure's order.", "The listed frequencies are harmonic, at Γ and transverse, with each degenerate set given once. Stability away from Γ wasn't calculated.", "The static permittivity is for a cell that keeps its shape, so it leaves out any part from a piezoelectric strain.", "The remaining notes are on the crystal's structure and ground state.", "The gap in r²SCAN is typically 20 to 30% too narrow, by our tests."], "caution": "Some of these results are doubtful; see the notes after them.", "values": {"static_permittivity": 13.2, "electronic_permittivity": 11.3, "ionic_permittivity": 1.98, "refractive_index": 3.36, "principal_refractive_indices": [3.356, 3.356, 3.356], "birefringence": 0.0, "reflectance_below_the_gap": 0.293, "electronic_polarisability_Å3_per_formula_unit": 66.3, "static_permittivity_tensor": [[13.2, 0, 0], [0, 13.2, 0], [0, 0, 13.2]], "electronic_permittivity_tensor": [[11.3, 0, 0], [0, 11.3, 0], [0, 0, 11.3]], "born_charges_e": [{"site": "Ga1", "mean": 2.11, "tensor": [[2.11, 0.01, 0.01], [0.01, 2.11, 0.01], [0.01, 0.01, 2.11]]}, {"site": "Ga2", "mean": 2.19, "tensor": [[2.19, -0.02, -0.02], [-0.02, 2.19, -0.02], [-0.02, -0.02, 2.19]]}, {"site": "As1", "mean": -2.12}, {"site": "As2", "mean": -2.11, "tensor": [[-2.04, 0, 0], [0, -2.14, 0.01], [0, 0.01, -2.14]]}, {"site": "P", "mean": -2.41}], "infrared_active_frequencies_cm-1": [88, 214, 229, 242, 255, 267, 336], "permittivity_that_each_adds": [0.0, 0.0, 0.01, 0.08, 0.09, 1.42, 0.39], "other_optical_frequencies_cm-1": [65, 65, 67, 84, 209, 235, 239, 239, 249, 260, 261], "highest_polar_longitudinal_frequency_cm-1": 344}, "measured": ["Measured on GaP0.125As0.875 (alloy, F-43m): electronic permittivity 10.46 (single crystal, 300 K, infrared optical measurement).", "Measured on GaP0.125As0.875 (alloy): electronic permittivity 10.231 (single crystal, 87 K, infrared optical measurement).", "Measured on GaAs0.875P0.125 (alloy, F-43m): refractive index 3.41 (polycrystal, at 1030 nm, 300 K, Se- or Te-doped, n~1e18 cm-3).", "Measured on GaAs0.875P0.125 (alloy): refractive index 3.35 (polycrystal, at 1030 nm, 87 K, Se- or Te-doped, n~1e18 cm-3)."], "structure": {"cell": {"a": 11.278}, "sites": [["Ga", "16e", 0.1251, 0.1251, 0.1251], ["Ga", "16e", 0.6227, 0.6227, 0.6227], ["As", "4a", 0, 0, 0], ["As", "24g", -0.0001, 0.25, 0.25], ["P", "4b", 0.5, 0.5, 0.5]], "relaxed_in": "r²SCAN", "starting_structure": "an ordered model of a disordered alloy, made by putting other elements into a structure from the Materials Project or the Crystallography Open Database and relaxing it with the learned potential PET-OMat"}, "ground_state": {"method": "r²SCAN", "program": "dft", "energy_above_hull_meV_per_atom": 3, "magnetic_order": "none"}, "notes_on_the_results": {"notes": ["The k-mesh may be coarse for the vibrations. It wasn't refined further, since a small error in their forces would change the static permittivity by under 4%.", "The least direct gap is only 1.10 eV in r²SCAN, whose gaps are usually too narrow, so the electronic permittivity and the figures that follow from it may be too large. In our tests r²SCAN's ε∞ was 7% above measurement in GaAs, but 29% in Cu₂O, whose band edge has d states.", "Of the 1.98 that the ions add to the mean permittivity, 1.42 comes from the vibration at 267 cm⁻¹ (kinetic energy 51% Ga and 49% As) and 0.39 from that at 336 cm⁻¹ (82% P and 18% Ga). The polar vibrations' mean frequency, weighted by what each adds and taken over inverse squares, is 277 cm⁻¹.", "The lowest optical vibration's kinetic energy is 51% Ga and 49% As, and the highest one's 82% P and 18% Ga."]}, "run_times": {"this_property": ["r²SCAN DFPT Γ-point phonons, permittivity and Born charges with their ground state (16 atoms, 4×4×4 k-mesh, 7×7×7 k-mesh for the density and further k-points of its own for the field's response): 97 s on 16 vCPUs (AMD EPYC)."]}}